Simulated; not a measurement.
{"formula": "B5H9", "space_group": "I4mm", "property": "orbital make-up of the electronic states", "method": {"name": "r²SCAN+rVV10, with Löwdin's projections of the states", "program": "our DFT code", "known_error": "In our tests on 61 crystals, our DFT code and VASP agreed within 0.05 eV on a centre and 1 point on a share nine times in ten, but another choice of orbitals often changes a share by 10 to 60% of itself, and typically moves a centre by 0.1 eV, or by 0.3 for an early metal's d and 0.7 for a metal's p."}, "notes": ["Our DFT code projects the states on free atoms' orbitals, made orthogonal by Löwdin's method, and our own script averages over energy, so counts and shares are approximate.", "A shell's centre is the mean energy of the middle 80% of its filled states, over all its element's atoms, and its marks are the means around their 10% and 90% points. Its count includes its share of the bonds, so a formally empty shell has one too.", "Energies are from the valence-band top, and states are counted down to −12 eV, or −17 for B 2p. A shell may have gaps between its marks, so its centre is a mean and needn't be a level. Weight in a distant band can pull a mark far out, and the centre too.", "The shares of the highest filled and the lowest empty state are means over any states that are degenerate with them. Those within 0.3 eV can differ, since a flatter band nearby can outweigh that state.", "The rest of the states lies in shells that aren't named, such as most elements' outer s, or in no orbital, as between the atoms.", "The remaining notes are on the crystal's structure and ground state.", "In a crystal of molecules, the gap in r²SCAN+rVV10 was typically 35 to 45% narrower than by G₀W₀ in our tests."], "values": {"filled_shells": {"B 2p": {"electrons_per_atom": 2.4, "centre_eV": -2.82, "lower_mark_eV": -8.5, "upper_mark_eV": -0.2}, "H 1s": {"electrons_per_atom": 0.8, "centre_eV": -3.36, "lower_mark_eV": -7.7, "upper_mark_eV": -1.0}}, "shares_within_0.3_eV_of_the_valence_band_top_percent": {"B 2p": 85, "H 1s": 13, "the rest": 2}, "shares_within_0.3_eV_of_the_conduction_band_bottom_percent": {"B 2p": 84, "H 1s": 4, "the rest": 12}, "shares_of_the_highest_filled_state_percent": {"B 2p": 85, "H 1s": 13, "the rest": 2}, "shares_of_the_lowest_empty_state_percent": {"B 2p": 85, "H 1s": 4, "the rest": 11}}, "structure": {"cell": {"a": 7.02, "c": 5.179}, "sites": [["B", "2a", 0, 0, 0], ["B", "8d", 0.1799, 0, 0.2167], ["H", "2a", 0, 0, 0.7717], ["H", "8c", 0.1359, 0.1359, 0.3901], ["H", "8d", 0.3472, 0, 0.1902]], "relaxed_in": "r²SCAN+rVV10", "starting_structure": "a measured one from the Crystallography Open Database"}, "ground_state": {"method": "r²SCAN+rVV10", "program": "our DFT code", "energy_above_hull_meV_per_atom": 33, "magnetic_order": "none"}, "notes_on_the_results": {"notes": ["The remaining notes are on the crystal's structure and ground state.", "Its volume ends 7% smaller than in the measured structure from which it began. The calculation leaves out thermal and zero-point expansion."]}, "run_times": {"this_property": ["Our DFT code, r²SCAN+rVV10 single point with density of states (14 atoms, 6×6×6 k-mesh, 13×13×13 k-mesh for the density of states): 10 s on 16 vCPUs (AMD EPYC)."]}}